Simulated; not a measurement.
{"formula": "Rb2Mg5As4", "space_group": "Cmcm", "property": "point defect", "of": {"defect": "As vacancy", "site": ["As", "8f", 0, 0.2726, 0.0964]}, "method": {"name": "r²SCAN+rVV10 supercell at one k-point, searched from several starting structures in PBEsol, corrected for its size, and set against HSE06's band edges", "program": "VASP 6.6.1, with our DFT code for the band edges and the permittivity, and pydefect 0.10.1 for the correction", "known_error": "Seven anion vacancies' levels were 0.6 eV from measured ones on average; formation energies were 0.5 eV off for Schottky and Frenkel pairs, nearly all in halides, and a like calculation of neutral oxygen vacancies was 0.8 eV off."}, "notes": ["Charges from +3 to −3 were calculated, in a supercell of 66 atoms whose images lie 12.2 Å apart. There, at one mean-value k-point, away from Γ, VASP relaxed 20 defect structures with PBEsol, and then, with r²SCAN+rVV10, the best at each charge that the defect held. A relaxation stops, often at its first step in the second functional, once it is predicted to gain under 4 meV more in the first or 8 meV in the second, and that gain is counted. One that runs out of steps may have up to 50 meV left. The size correction (after Kumagai and Oba) uses a static permittivity of 11.1 to 12.8 by axis. Of two sites it is on the one that is lowest at a charge of +3, by 0.05 eV in PBEsol. Its other charges were started only there, and on another site its levels may differ.", "The remaining notes are on the crystal's structure and ground state.", "The gap in r²SCAN+rVV10 is typically 20 to 30% too narrow, by our tests."], "caution": "Some of these results are doubtful; see the notes after them.", "structure": {"cell": {"a": 12.218, "b": 7.332, "c": 12.309}, "sites": [["Rb", "8e", 0.2123, 0, 0], ["Mg", "4c", 0, 0.0061, 0.25], ["Mg", "8f", 0, 0.3588, 0.6093], ["Mg", "8g", 0.1441, 0.3741, 0.25], ["As", "8f", 0, 0.2726, 0.0964], ["As", "8g", 0.1567, 0.7452, 0.25]], "relaxed_in": "r²SCAN+rVV10", "starting_structure": "a guess, made by putting other elements into another crystal's structure, and relaxing or resizing it with learned potentials"}, "values": {"host_band_gap_eV": 2.1, "stable_charges": [2, 1, 0], "transition_levels": [{"charges": "+2/+1", "above_valence_band_eV": 0.41, "below_conduction_band_eV": 1.69}, {"charges": "+1/0", "above_valence_band_eV": 1.75, "below_conduction_band_eV": 0.36}], "formation_energy_with_fermi_level_at_valence_band_top_eV": {"+3": 0.0, "+2": -0.09, "+1": 0.32, "0": 2.07, "-1": 4.39, "-2": 7.01}, "formation_energy_with_fermi_level_in_mid_gap_eV": 1.37, "growth_for_these_energies": {"favours_the_defect": "most", "chemical_potentials_from_elements_at_0_K_eV": {"As": -2.05}, "in_equilibrium_with": ["elemental Mg", "solid RbMgAs (structure by analogy)"]}, "opposite_growth": {"chemical_potentials_from_elements_at_0_K_eV": {"As": -0.1}, "in_equilibrium_with": ["solid Mg₃As₂ from the Materials Project", "solid Rb₃As₇ from the Materials Project"], "adds_to_formation_energy_eV": 1.94}, "unpaired_electrons": {"+2": 1, "+1": 0, "0": 1}, "capture_of_a_carrier": {"charge_before": 2, "captures": "electron", "zero_phonon_line_eV": 1.69, "relaxation_energy_eV": 0.36, "mean_phonon_energy_meV": 26, "huang_rhys_factor": 14.1, "classical_barrier_to_nonradiative_capture_eV": 1.22, "emission_peak_if_radiative_eV": 1.33, "emission_width_at_300_K_eV": 0.33}}, "ground_state": {"method": "r²SCAN+rVV10", "program": "our DFT code", "energy_above_hull_meV_per_atom": 0, "magnetic_order": "none"}, "notes_on_the_results": {"notes": ["Aligned by the mean electrostatic potential, HSE06's valence-band top lies 0.23 eV below r²SCAN+rVV10's, and its conduction-band bottom 0.08 eV below r²SCAN+rVV10's, whose gap is 1.95 eV with the supercell's settings. Unless it is said below, a deep level stays put while those edges move, so its depth changes by that edge's shift.", "No negative state was found to be stable in the gap (though the crossing (0/−1) lies only 0.22 eV inside the conduction band).", "At a charge of +2, with one unpaired electron and 42% of the atoms' spin on four As and one Mg, its 5 nearest Mg (at first 2.61 to 2.72 Å away) move by 0.1 to 0.3 Å outwards. At a charge of +1, its 5 nearest Mg (at first 2.61 to 2.72 Å away) move by up to 0.2 Å outwards and 0.1 Å inwards. At a charge of 0, with one unpaired electron and 39% of the atoms' spin on two Mg and one As, its 5 nearest Mg (at first 2.61 to 2.72 Å away) move by up to 0.1 Å outwards and 0.1 Å inwards.", "At a charge of +2 the defect can capture an electron from the conduction-band bottom, which frees 1.69 eV. The atoms then move, by 2.6 amu^½ Å in mass-weighted distance, and give 0.36 eV to phonons, so the emission peaks at 1.33 eV. Of that relaxation, 0.10 eV is the correction for the cell's size, mostly for the ions' polarisation beyond it. The motion and its forces are only those within the cell. By the forces that set off that motion, the phonons' mean energy is 26 meV, and so the Huang–Rhys factor is 14. That makes the band 0.23 eV wide at half its height in the cold, and 0.33 eV at 300 K. The two states' parabolas cross 1.2 eV up, which is the classical barrier to capture without light. Any error in HSE06's gap passes into these energies. Stiff modes rule the phonons' mean energy, so the Huang–Rhys factor is a lower bound. In our tests in GaN, this method's emission peaks were 0.15 to 0.9 eV too low.", "With the Fermi level at the valence-band top, the formation energy is 9.93 eV at a charge of −3. By these runs that charge is never stable, and in a larger cell the defect may not keep it.", "With the Fermi level less than 0.04 eV above the valence-band top its energy is below zero, so it would form until it had pushed the Fermi level back."]}, "run_times": {"this_property": ["Our DFT code, r²SCAN single point (22 atoms, 16 k-points): 16 s on 4 vCPUs (Intel Xeon).", "Our DFT code, r²SCAN single point (22 atoms, 81 k-points): 9 s on 16 vCPUs (AMD EPYC).", "Our DFT code, r²SCAN single point with band energies, 2 runs (22 atoms, 16 k-points): 6 s (bands at 17 k-points) and 18 s (bands at 43 k-points) on 16 vCPUs.", "Our DFT code, r²SCAN single point with band energies, 2 runs (22 atoms): 28 s (16 k-points, bands at 8 k-points) and 37 s (32 k-points, bands at 4 k-points) on 4 vCPUs (Intel Xeon).", "Our DFT code, HSE06 single point with band energies (22 atoms, 24 k-points, bands at 1 k-point): 1.9 min on 32 vCPUs (Intel Xeon).", "Our DFT code, r²SCAN DFPT Γ-point phonons, permittivity and Born charges with their ground state (22 atoms, 32 k-points, further k-points of its own for the field's response): 2.5 min on 16 vCPUs (AMD EPYC).", "pydefect, finite-size charge corrections, 27 runs: 2 to 3 s each on 4 vCPUs, summing to 56 s.", "Its runs, timed or not, include those on the perfect crystal, and any on an element, but not those behind its hull of competing phases."]}}